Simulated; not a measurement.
{"formula": "Sm5Ir2O12", "space_group": "C2/m", "property": "relaxed structure and formation energy", "method": {"name": "r²SCAN", "program": "our DFT code", "known_error": "On compounds of trivalent lanthanides with 4f in the core in our tests, it missed measured volumes by 1.5% and five formation enthalpies by 0.1 eV per atom on average. Its competing phases and elements may have used any of our builds. Put on one zero, their energies agreed within 0.13 meV per atom in nine of ten, but about one magnetic run in fifty ended in another state."}, "notes": ["A learned potential took the relaxation's first steps, and DFT finished it. No distortion of lower symmetry was looked for, except any that an order of spins or orbitals brings, so the crystal may be unstable against one.", "The values with spin–orbit coupling rest on a further run, with no atom moved and the spins started along c. All the others leave it out.", "The hull is built from a list of measured and predicted phases of these elements, in the same method. Most of those were relaxed by a learned potential and then loosely by DFT, which in a few left the potential's cell as it was.", "A label such as Sm1 counts that element's sites, in the structure's order.", "The formation energy is relative to rhombohedral Sm, fcc Ir and O₂ molecules.", "Our list of phases has no other structure of this formula, so none was compared.", "Sm is calculated as trivalent, with its 4f electrons held in the core, so their moment and levels are left out. Its PAW file is pslibrary's, regenerated with an added f projector that was set by agreement with VASP.", "Holding 4f in the core leaves false steps in formation energy from one lanthanide to the next. In our tests against measurement, and relative to La₂O₃, the sesquioxides in plain r²SCAN are bound too weakly by 0.4 eV for each Pr, 0.25 for Nd and 0.1 for Sm, and too strongly by up to 0.1 for Tb to Er and 0.2 for Tm. Gd's and Lu's, with 4f in the valence, are 0.15 and 0.2 too weak on that scale. The steps are smaller in alloys. The energy above the hull mostly cancels these steps. A frozen 4f shell overstates the lanthanides' contraction. In our r²SCAN tests against measured cells, insulators' volumes were typically 2% too large with Pr or Nd and 1 to 2% too small with Dy to Tm, against 0.5% too large with Y, La or Lu. Sm's empty 4f level may really lie below the conduction band, and narrow the gap.", "Its gap is called direct or indirect in the zone of the magnetic cell, which is twice as large as the crystal's primitive cell and folds its bands.", "Its values with spin–orbit coupling are our DFT code's without it, plus the changes that VASP finds in r²SCAN, since our DFT code can't add it with our PAW files that hold 4f electrons in the core.", "The magnetic orders were compared without spin–orbit coupling, which is strong on Ir, and can change which is lowest.", "r²SCAN can choose the wrong magnetic order, or give one to a crystal that really has none."], "caution": "Some of these results are doubtful; see the notes after them.", "values": {"formation_energy_eV_per_atom": -2.82, "energy_above_hull_meV_per_atom": 0, "band_gap_eV": 0.26, "gap_is_direct": false, "least_direct_gap_eV": 0.27, "density_g_per_cm3": 8.24, "volume_Å3_per_atom": 14.09, "magnetic_order_without_4f_moments": "antiferromagnetic", "kind_of_order_is_decided_in_this_method": true, "net_moment_without_4f_moments_μB_per_formula_unit": 0.0, "formation_energy_with_spin_orbit_eV_per_atom": -2.824, "band_gap_with_spin_orbit_eV": 0.3, "dimensions_of_bonding": 3, "is_polar": false, "nearest_neighbours_Å": {"Ir–O": 1.95, "Sm–O": 2.35}, "neighbours": {"Sm1": "6 O (4 at 2.37 and 2 at 2.40 Å) [SmO₆ octahedron, angles 79 to 101°]", "Sm2 and Sm3": "7 O at 2.35 to 2.45 Å", "Ir": "6 O (2 at 1.95, 2 at 1.97 and 2 at 2.02 Å) [IrO₆ octahedron, angles 81 to 99°]", "O1": "2 Ir at 1.97 Å (99° apart) and 1 Sm at 2.40 Å", "O2": "2 Ir at 2.02 Å (99° apart) and 2 Sm at 2.40 and 2.45 Å", "O3": "4 Sm (1 at 2.35, 2 at 2.37 and 1 at 2.38 Å)", "O4": "1 Ir at 1.95 Å and 3 Sm (1 at 2.35, 1 at 2.43 and 1 at 2.45 Å)"}, "shortest_distances_of_other_pairs_Å": {"Ir–Ir": 3.0, "Sm–Ir": 3.4, "Sm–Sm": 3.5}, "lowest_mixture_of_other_formulas": [{"formula": "Sm3IrO7", "space_group": "P2_12_12_1", "share_of_atoms": 0.579, "formation_energy_eV_per_atom": -2.874, "structure_is_by_analogy": true}, {"formula": "Sm2Ir2O7", "space_group": "Fd-3m", "share_of_atoms": 0.289, "formation_energy_eV_per_atom": -2.249, "structure_is_by_analogy": true}, {"formula": "Sm2O3", "space_group": "Ia-3", "share_of_atoms": 0.132, "formation_energy_eV_per_atom": -3.729, "structure_is_from": "the Materials Project"}], "energy_above_that_mixture_meV_per_atom": -15}, "structure": {"cell": {"a": 12.541, "b": 6.062, "c": 7.366, "beta": 107.07}, "sites": [["Sm", "2a", 0, 0, 0], ["Sm", "4i", 0.3025, 0, 0.1403], ["Sm", "4i", 0.306, 0, 0.6669], ["Ir", "4h", 0, 0.2472, 0.5], ["O", "4i", -0.0002, 0, 0.326], ["O", "4i", 0.4996, 0, 0.6786], ["O", "8j", 0.1526, 0.249, 0.0752], ["O", "8j", 0.1628, 0.2642, 0.5819]], "relaxed_in": "r²SCAN", "before_relaxation": {"source": "a calculated one from the Alexandria database", "space_group": "C2/m", "cell": {"a": 12.61, "b": 6.136, "c": 7.404, "beta": 107.04}, "sites": [["Sm", "2a", 0, 0, 0], ["Sm", "4i", 0.3019, 0, 0.1405], ["Sm", "4i", 0.3054, 0, 0.6652], ["Ir", "4h", 0, 0.2471, 0.5], ["O", "4i", 0.0005, 0, 0.3294], ["O", "4i", 0.4993, 0, 0.6777], ["O", "8j", 0.1519, 0.2481, 0.0743], ["O", "8j", 0.1649, 0.2661, 0.5841]]}}, "notes_on_the_results": {"notes": ["Through its 6 O, Sm1 shares edges with 2 Sm, and corners with 8 Sm (Sm–O–Sm 125 to 126°) and 4 Ir. Through its 7 O, Sm2 shares edges with 7 Sm and 2 Ir, and corners with 3 Sm. Through its 7 O, Sm3 shares edges with 6 Sm and 2 Ir, and corners with 3 Sm and 2 Ir. Through its 6 O, Ir shares edges with 4 Sm and 2 Ir, and corners with 4 Sm.", "The relaxed crystal is itself among the listed phases, one from Alexandria.", "In VASP's r²SCAN, the gap with spin–orbit coupling is 0.30 eV, against 0.27 eV without it. Spin–orbit coupling changes the gap by at most a third, and on average narrows the direct gaps by under a third of the least one, so the bands are taken not to be inverted by it. Its band edges weren't searched for again with spin–orbit coupling, so its gap with that may be too wide.", "Without a U, the gap in r²SCAN of a compound with moments on an open d shell can be several times too narrow."]}, "run_times": {"relaxation_and_ground_state": ["The learned potential PET-OMat, first guess at the structure, which DFT may not use (19 atoms): 10 s on 4 vCPUs (AMD EPYC).", "Our DFT code, r²SCAN single point, 2 runs (19 atoms): 20 s (72 k-points, light settings) and 27 s (36 k-points, spin-polarised) on 4 vCPUs (Intel Xeon).", "Our DFT code, r²SCAN single point, 21 runs: from 10 s (19 atoms, 72 k-points, spin-polarised, light settings) to 3.3 min (38 atoms, 192 k-points, spin-polarised) on 16 vCPUs (Intel Xeon), summing to 16 min.", "Our DFT code, r²SCAN relaxation, 4 runs (6 steps): from 19 s (19 atoms, 135 k-points) to 68 s (38 atoms, 32 k-points, spin-polarised) on 16 vCPUs (Intel Xeon), summing to 3.1 min.", "Our DFT code, r²SCAN single point with band energies, 3 runs (38 atoms, 192 k-points, spin-polarised): from 3.1 min (bands at 153 k-points) to 3.6 min (bands at 38 k-points) on 16 vCPUs (Intel Xeon), summing to 10 min."]}}